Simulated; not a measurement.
{"formula": "Nb2OTe4Cl10", "space_group": "P-1", "property": "orbital make-up of the electronic states", "method": {"name": "r²SCAN+rVV10, with Löwdin's projections of the states", "program": "our DFT code", "known_error": "In our tests on 61 crystals, our DFT code and VASP agreed within 0.05 eV on a centre and 1 point on a share nine times in ten, but another choice of orbitals often changes a share by 10 to 60% of itself, and typically moves a centre by 0.1 eV, or by 0.3 for an early metal's d and 0.7 for a metal's p."}, "notes": ["Our DFT code projects the states on free atoms' orbitals, made orthogonal by Löwdin's method, and our own script averages over energy, so counts and shares are approximate.", "A shell's centre is the mean energy of the middle 80% of its filled states, over all its element's atoms, and its marks are the means around their 10% and 90% points. Its count includes its share of the bonds, so a formally empty shell has one too.", "What a shell has below the lowest energy that is counted, as in the 2s bands of N, O and F, is left out, so its count can be short.", "Energies are from the valence-band top, and states are counted down to −12 eV, or −17 for Te 5s. A shell may have gaps between its marks, so its centre is a mean and needn't be a level. Weight in a distant band can pull a mark far out, and the centre too.", "The shares of the highest filled and the lowest empty state are means over any states that are degenerate with them. Those within 0.3 eV can differ, since a flatter band nearby can outweigh that state.", "The rest of the states lies in shells that aren't named, such as most elements' outer s, or in no orbital, as between the atoms. Most metals' empty p shells aren't projected on, so their neighbours' counts and shares take in part of that weight.", "These states are calculated without spin–orbit coupling, which would split Te 5p."], "caution": "The crystal's structure or ground state is in some doubt; see the notes after the results.", "structure": {"cell": {"a": 6.454, "b": 8.559, "c": 8.922, "alpha": 80.17, "beta": 85.29, "gamma": 73.29}, "sites": [["Nb", "2i", 0.0103, 0.1455, 0.1336], ["O", "1a", 0, 0, 0], ["Te", "2i", 0.3176, 0.5954, 0.3298], ["Te", "2i", 0.4195, 0.3012, 0.5139], ["Cl", "2i", 0.0257, 0.3324, 0.311], ["Cl", "2i", 0.1225, 0.0193, 0.6601], ["Cl", "2i", 0.1587, 0.3046, 0.9398], ["Cl", "2i", 0.3438, 0.6971, 0.9207], ["Cl", "2i", 0.3704, 0.9814, 0.2033]], "relaxed_in": "r²SCAN+rVV10", "starting_structure": "a calculated one from the Materials Project"}, "values": {"filled_shells": {"Nb 4d": {"electrons_per_atom": 2.9, "centre_eV": -3.73, "lower_mark_eV": -5.2, "upper_mark_eV": -2.1}, "O 2p": {"electrons_per_atom": 4.7, "centre_eV": -4.15, "lower_mark_eV": -5.9, "upper_mark_eV": -1.5}, "Te 5s": {"electrons_per_atom": 1.9, "centre_eV": -10.47, "lower_mark_eV": -13.1, "upper_mark_eV": -5.9}, "Te 5p": {"electrons_per_atom": 3.6, "centre_eV": -2.13, "lower_mark_eV": -5.2, "upper_mark_eV": -0.2}, "Cl 3p": {"electrons_per_atom": 5.4, "centre_eV": -2.14, "lower_mark_eV": -3.9, "upper_mark_eV": -0.9}}, "shares_within_0.3_eV_of_the_valence_band_top_percent": {"Te 5p": 76, "Cl 3p": 20, "Nb 4d": 1, "O 2p": 1, "the rest": 2}, "shares_within_0.3_eV_of_the_conduction_band_bottom_percent": {"Te 5p": 90, "Cl 3p": 5, "Nb 4d": 3, "the rest": 1}, "shares_of_the_highest_filled_state_percent": {"Te 5p": 76, "Cl 3p": 21, "O 2p": 1, "Nb 4d": 1, "the rest": 1}, "shares_of_the_lowest_empty_state_percent": {"Te 5p": 94, "Cl 3p": 2, "Nb 4d": 2, "O 2p": 1, "the rest": 1}}, "ground_state": {"method": "r²SCAN+rVV10", "program": "our DFT code", "energy_above_hull_meV_per_atom": 0, "magnetic_order": "none"}, "notes_on_the_results": {"notes": ["The remaining notes are on the crystal's structure and ground state.", "In our tests on crystals of molecules, so narrow a gap in r²SCAN+rVV10 was typically 25 to 40% narrower than HSE06's."]}, "run_times": {"this_property": ["Our DFT code, r²SCAN+rVV10 single point with density of states (17 atoms, 36 k-points, 441-point k-mesh for the density of states): 75 s on 16 vCPUs (AMD EPYC)."]}}